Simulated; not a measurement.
{"formula": "LaRhCuGa2", "space_group": "P4/nmm", "property": "Bader charges", "method": {"name": "r²SCAN, with Bader's analysis of the density", "program": "our DFT code", "known_error": "In our tests on over 100 crystals, our DFT code's and VASP's mean charges of an element differed by 0.01 e in the median, and by about 0.3 e at most, in perchlorates, where our DFT code's match a calculation with all the electrons."}, "notes": ["Sites are numbered by element in the order of the structure's list, and are given only where an element's atoms differ by 0.05 e or more.", "A Bader charge is not an oxidation state: in a salt it's usually smaller, and in an alloy it also counts how the atoms share the space.", "Our own script averages the atoms' charges, and gives any maximum of the density on a bond between two like atoms of a non-metal or metalloid to those atoms.", "Electrons between the atoms, as in an electride, count as an atom's unless the density has a maximum there."], "caution": "The crystal's structure or ground state is in some doubt; see the notes after the results.", "structure": {"origin_choice": 2, "cell": {"a": 4.297, "c": 10.111}, "sites": [["La", "2c", 0.25, 0.25, 0.2473], ["Rh", "2c", 0.25, 0.25, 0.6319], ["Cu", "2a", 0.75, 0.25, 0], ["Ga", "2b", 0.75, 0.25, 0.5], ["Ga", "2c", 0.25, 0.25, 0.8805]], "relaxed_in": "r²SCAN", "starting_structure": "a calculated one from the Open Quantum Materials Database"}, "values": {"mean_charges_e": {"La": 1.58, "Rh": -1.16, "Cu": -0.43, "Ga": 0.01}, "charges_of_unlike_sites_e": {"Ga1": 0.21, "Ga2": -0.2}, "mean_basin_volumes_Å3": {"La": 21.6, "Rh": 22.4, "Cu": 16.4, "Ga": 16.5}}, "ground_state": {"method": "r²SCAN", "program": "our DFT code", "energy_above_hull_meV_per_atom": 43, "magnetic_order": "none"}, "notes_on_the_results": {"notes": ["The remaining notes are on the crystal's structure and ground state.", "Another structure of this formula, one from OQMD in space group P4/nmm too but with its atoms arranged differently, lies 42 meV per atom below the crystal."]}, "run_times": {"this_property": ["Our DFT code, r²SCAN single point with Bader charges (10 atoms, 486 k-points): 56 s on 4 vCPUs (Intel Xeon)."]}}